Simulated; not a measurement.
{"formula": "ZrW2O8", "space_group": "P2_13", "property": "doping limits", "method": {"name": "r²SCAN supercells of the charged native defects, at one k-point, corrected for their size, and set against HSE06's band edges", "program": "VASP 6.6.1, with our DFT code for the band edges and the permittivity, and pydefect 0.10.1 for the correction", "known_error": "Where two crystals' limits differed by 0.75 eV or more, the one with the lower value had reached the higher measured carrier density in 26 of 26 p-type pairs, mostly against three oxides, and 36 of 47 n-type ones, and in wide gaps the limits can be too hopeful by 0.7 eV or more."}, "notes": ["A limit is the Fermi level at which the first of these native defects costs nothing, and says nothing of whether a dopant dissolves or is shallow.", "The remaining notes are on the crystal's structure and ground state.", "In a wide-gap oxide of Ti, V, Nb, Ta, Mo or W, the gap in r²SCAN is typically 0 to 15% below the measured edge of absorption, by our tests."], "caution": "The crystal's structure or ground state is in some doubt; see the notes after the results.", "values": {"host_band_gap_eV": 5.18, "p_type_limit_above_valence_band_eV": null, "n_type_limit_below_conduction_band_eV": 0.83, "growth_for_these_limits": "the best for each doping", "are_only_lower_bounds": true}, "structure": {"cell": {"a": 9.21}, "sites": [["Zr", "4a", 0.2516, 0.2516, 0.2516], ["W", "4a", 0.5914, 0.5914, 0.5914], ["W", "4a", 0.8497, 0.8497, 0.8497], ["O", "4a", 0.484, 0.484, 0.484], ["O", "4a", 0.7409, 0.7409, 0.7409], ["O", "12b", 0.036, 0.8064, 0.8166], ["O", "12b", 0.0442, 0.3036, 0.188]], "relaxed_in": "r²SCAN", "starting_structure": "a measured one from the Crystallography Open Database"}, "ground_state": {"method": "r²SCAN", "program": "our DFT code", "energy_above_hull_meV_per_atom": 47, "magnetic_order": "none"}, "notes_on_the_results": {"notes": ["The limits are from vacancies of Zr, W and O; the vacancy of a whole WO₄ ion; interstitial Zr, W and O; the antisites O on Zr, O on W, Zr on O, W on O, W on Zr and Zr on W. Of the sites of O, only three were calculated. Net charges are in brackets, with any spin. With its electrons paired, each is taken at its usual charges, or, if it has none, at growing charges of both signs, up to one that is too great for it, and beyond 4 only as far as its ions' full charges lead. Unpaired electrons are tried where one of those states has a level for them. A listed state needn't be the defect's stable one anywhere in the gap, and at a high charge may include carriers that the host traps beside it. No molecular ion was calculated as an interstitial. The supercell has 88 atoms, and its images lie 13.0 Å apart. There, at one mean-value k-point, away from Γ, VASP relaxed 115 defect structures with PBEsol, and then, with r²SCAN, each defect's best at each charge that it held. A relaxation stops, often at its first step in the second functional, once it is predicted to gain under 4 meV more in the first or 8 meV in the second, and that gain is counted. One that runs out of steps may have up to 50 meV left. The size correction (after Kumagai and Oba) uses a static permittivity of 11.5.", "Aligned by the mean electrostatic potential, HSE06's valence-band top lies 0.70 eV below r²SCAN's, and its conduction-band bottom 0.38 eV above r²SCAN's, whose gap is 4.11 eV with the supercell's settings. These values leave out spin–orbit coupling, which narrows the ground state's gap by 0.04 eV. HSE06 can make a gap this wide too narrow, and both limits too hopeful. In our tests the limits were up to 0.7 eV too hopeful in main-group oxides and nitrides, and the gaps fell shortest in salts, while those of titanates and a tantalate were about right. The chemical potentials are bounded by the crystal's competing phases, calculated in our DFT code with r²SCAN at 0 K, and by O₂ at 1000 K and 1 bar, with free energies from CODATA and the NIST-JANAF tables. Any lower form of its own formula is ignored. These energies put the crystal 47 meV per atom above its competing phases of other formulas, so it is taken as level with them, which narrows the chemical potentials' range or fixes them.", "p-type limit: not settled, since a calculation gave no energy for interstitial Zr (4+) and the whole cell rearranged around interstitial W (6+) and Zr on O (6+), which might pin first. The structures that did settle put it at 2.08 eV or more, counted from the valence-band top into the gap. With the Fermi level at that value, the O vacancy (2+) costs nothing. This is with chemical potentials, counted from the elements at 0 K, of −9.03 eV for Zr, −5.95 eV for W and −1.10 eV for O, in equilibrium with O₂ gas at 1000 K and 1 bar, solid WO₃ from the Materials Project and solid ZrO₂ from the Materials Project.", "In that growth, with the Fermi level at the valence-band top, the formation energies, in the order in which the donors would pin it, are −4.17 eV for the O vacancy (2+), −3.57 eV for W on Zr (2+), −2.57 eV for the WO₄ vacancy (2+), −5.41 eV for Zr on O (5+, spin 1/2), −3.35 eV for Zr on O (4+), −3.99 eV for W on O (5+, spin 1/2), −0.57 eV for W on Zr (+, spin 1/2), −0.36 eV for the O vacancy (+, spin 1/2), −1.07 eV for W on O (4+, spin 1), −0.28 eV for Zr on O (3+, spin 1/2), 2.42 eV for O on W (4+), 2.12 eV for W on O (3+, spin 1/2), 3.38 eV for Zr on O (2+, spin 1), 5.62 eV for W on O (2+), 7.34 eV for Zr on O (+, spin 3/2) and 8.85 eV for W on O (+, spin 1/2). For O on W (3+), a lower form of Zr on O (4+), W on O (6+) and W on O (8+) there is only a rough estimate from PBEsol, by which each would pin the Fermi level later. Around the O vacancy (2+), its nearest W (at first 1.71 Å away) moves about 0.65 Å outwards.", "n-type limit: 0.83 eV, counted from the conduction-band bottom into the gap. With the Fermi level there, interstitial O (2−) costs nothing. This is with chemical potentials, counted from the elements at 0 K, of −6.65 eV for Zr, −2.39 eV for W and −2.29 eV for O, in equilibrium with solid WO₃ from the Materials Project, solid ZrO₂ from the Materials Project and solid W₉O₂₆ (structure by analogy). The limit depends on how stable solid W₉O₂₆ really is, for which only a predicted structure was used.", "In that growth, with the Fermi level at the conduction-band bottom, the formation energies, in the order in which the acceptors would pin it, are −1.66 eV for interstitial O (2−), −1.72 eV for interstitial O (3−, spin 1/2), −1.08 eV for Zr on W (2−), 0.01 eV for the Zr vacancy (4−), 2.68 eV for the Zr vacancy (3−, spin 1/2), 1.22 eV for interstitial O (−, spin 1/2), 6.29 eV for O on W (4−), 5.16 eV for O on Zr (3−, spin 1/2), 2.23 eV for Zr on W (−, spin 1/2), 7.27 eV for O on W (3−, spin 1/2), 8.47 eV for W on O (3−, spin 1/2), 6.89 eV for W on O (2−), 6.97 eV for O on Zr (2−), 8.16 eV for Zr on O (2−, spin 1), 9.46 eV for O on W (2−), 6.81 eV for W on O (−, spin 1/2), 7.87 eV for Zr on O (−, spin 1/2), 9.52 eV for O on Zr (−, spin 1/2) and 12.12 eV for O on W (−, spin 1/2). Where a defect costs more at a greater charge, by these energies it never takes that charge with the Fermi level in the gap. For the W vacancy (6−), a lower form of O on Zr (2−), O on Zr (4−), O on Zr (6−), a lower form of O on W (4−), O on W (6−) and W on O (4−) there is only a rough estimate from PBEsol, by which each would pin the Fermi level later. Interstitial O (2−) has 2 W at 1.86 to 2.02 Å, and one O atom has moved 1.4 Å away from it.", "O on Zr (2+) and O on Zr (+) are left out, since each doesn't hold that charge here, and takes electrons from the valence band or from distant atoms. O on W (8−), Zr on O (4−) and Zr on O (3−) are left out, since each doesn't hold that charge here, and gives electrons to the conduction band or to distant atoms. O on W (2+) and O on W (5+) are left out, since each gave no energy, so a limit may in truth lie deeper in the gap. Whether a defect holds a charge was tested only in PBEsol or r²SCAN, so a state that is left out might be held with the Fermi level between r²SCAN's band edge and HSE06's. One of the runs for each of O on W (4+) and O on W (8−) gave no usable energy, so a cheaper form may have been missed. A hole or an electron in a wide orbital that is made of a band's own states is taken to move with that band's edge from r²SCAN to HSE06. The formation energies above include that change, which is 0.76 eV for Zr on O (2−, spin 1).", "The remaining notes are on the crystal's structure and ground state.", "Another structure of this formula, one built by analogy with a form of ZrMo₂O₈, in space group C2/m, lies 5 meV per atom below the crystal."]}, "run_times": {"this_property": ["Our DFT code, HSE06 single point with band energies (44 atoms, 2×2×2 k-mesh, bands at 1 k-point): 3.4 min on 16 vCPUs (AMD EPYC).", "Our DFT code, r²SCAN single point with band energies (44 atoms, 32 k-points, bands at 4 k-points): 14 s on 16 vCPUs (AMD EPYC).", "Our DFT code, r²SCAN DFPT Γ-point phonons, permittivity and Born charges with their ground state (44 atoms, 3×3×3 k-mesh, further k-points of its own for the field's response): 4.0 min on 16 vCPUs (AMD EPYC).", "pydefect, finite-size charge corrections, 148 runs: 2 to 3 s each on 4 vCPUs, summing to 6.3 min.", "Its runs, timed or not, include those on the perfect crystal, and any on an element, but not those behind its hull of competing phases."]}}